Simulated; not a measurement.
{"formula": "PbZr4(PO4)6", "space_group": "R-3", "property": "relaxed structure and formation energy", "method": {"name": "r²SCAN", "program": "our DFT code", "known_error": "On oxides and halides in our tests, it missed measured formation enthalpies by 0.07 eV per atom and volumes by 1% on average. Its competing phases and elements may have used any of our builds. Put on one zero, their energies agreed within 0.13 meV per atom in nine of ten, but about one magnetic run in fifty ended in another state."}, "notes": ["A learned potential took the relaxation's first steps, and DFT finished it. No distortion of lower symmetry was looked for, except any that an order of spins or orbitals brings, so the crystal may be unstable against one.", "The values with spin–orbit coupling rest on a further run, with no atom moved. All the others leave it out. In our tests on six compounds, our DFT code and VASP differed by 0.01 eV per atom on average in the coupling's effect on the formation energy.", "The hull is built from a list of measured and predicted phases of these elements, in the same method. Most of those were relaxed by a learned potential and then loosely by DFT, which in a few left the potential's cell as it was.", "In our tests the cohesive energies of 22 transition metals missed by 0.4 eV per atom on average, and a compound carries its elements' errors in proportion.", "Without spin–orbit coupling, which lowers free atoms of Tl, Pb, Bi and Po, the cohesive energy is too high.", "A label such as Zr1 counts that element's sites, in the structure's order.", "The formation energy is relative to fcc Pb, ω-Zr (lower in r²SCAN than its usual form), black P (measured enthalpies usually start from red P or else from white P, which lies higher) and O₂ molecules.", "Our list of phases has no other structure of this formula, so none was compared.", "The gap in r²SCAN is typically 20 to 30% too narrow, by our tests.", "With spin–orbit coupling a gap in r²SCAN is usually too narrow, so it needn't be nearer the real one than the gap without."], "values": {"formation_energy_eV_per_atom": -2.892, "energy_above_hull_meV_per_atom": 0, "cohesive_energy_eV_per_atom": 6.15, "band_gap_eV": 4.86, "gap_is_direct": true, "least_direct_gap_eV": 4.86, "density_g_per_cm3": 3.65, "volume_Å3_per_atom": 14.86, "magnetic_order": "none", "formation_energy_with_spin_orbit_eV_per_atom": -2.882, "band_gap_with_spin_orbit_eV": 4.04, "least_direct_gap_with_spin_orbit_eV": 4.04, "dimensions_of_bonding": 3, "is_polar": false, "nearest_neighbours_Å": {"P–O": 1.52, "Zr–O": 2.02, "Pb–O": 2.62}, "neighbours": {"Pb": "6 O at 2.62 Å", "Zr1 and Zr2": "6 O at 2.02 to 2.14 Å [ZrO₆ octahedron, angles 80 to 94°]", "P": "4 O (1 at 1.52, 2 at 1.53 and 1 at 1.55 Å)", "O1": "1 P at 1.55 Å, 1 Zr at 2.14 Å (P–O–Zr 142°) and 1 Pb at 2.62 Å", "O2, O3 and O4": "1 P at 1.52 to 1.53 Å and 1 Zr at 2.02 to 2.11 Å (P–O–Zr 147 to 155°)"}, "shortest_distances_of_other_pairs_Å": {"Pb–Zr": 3.52}, "lowest_mixture_of_other_formulas": [{"formula": "Zr2O(PO4)2", "space_group": "Cmce", "share_of_atoms": 0.371, "formation_energy_eV_per_atom": -3.089, "structure_is_from": "the Materials Project"}, {"formula": "PbZr(PO4)2", "space_group": "P2_1/c", "share_of_atoms": 0.343, "formation_energy_eV_per_atom": -2.668, "structure_is_by_analogy": true}, {"formula": "ZrP2O7", "space_group": "P2_1/c", "share_of_atoms": 0.286, "formation_energy_eV_per_atom": -2.859, "structure_is_by_analogy": true}], "energy_above_that_mixture_meV_per_atom": -13}, "structure": {"cell": {"a": 8.753, "c": 23.51}, "sites": [["Pb", "3a", 0, 0, 0], ["Zr", "6c", 0, 0, 0.1498], ["Zr", "6c", 0, 0, 0.3558], ["P", "18f", 0.0076, 0.2898, 0.7476], ["O", "18f", 0.0003, 0.1817, 0.0888], ["O", "18f", 0.0059, 0.8101, 0.1973], ["O", "18f", 0.055, 0.2192, 0.4027], ["O", "18f", 0.064, 0.2175, 0.6976]], "relaxed_in": "r²SCAN", "before_relaxation": {"source": "a guess, made by putting other elements into another crystal's structure, and relaxing or resizing it with learned potentials", "space_group": "R-3", "cell": {"a": 8.74, "c": 23.567}, "sites": [["Pb", "3a", 0, 0, 0], ["Zr", "6c", 0, 0, 0.1498], ["Zr", "6c", 0, 0, 0.3558], ["P", "18f", 0.007, 0.2897, 0.7478], ["O", "18f", 0.0006, 0.1817, 0.089], ["O", "18f", 0.0063, 0.8101, 0.1972], ["O", "18f", 0.0549, 0.2181, 0.4034], ["O", "18f", 0.0627, 0.2174, 0.6978]]}}, "notes_on_the_results": {"notes": ["Through its 6 O, Pb shares faces with 2 Zr, and corners with 6 P. Through its 6 O, Zr1 shares a face with 1 Pb, and corners with 6 P. Through its 6 O, Zr2 shares corners with 6 P. Through its 4 O, P shares corners with 1 Pb and 4 Zr.", "The relaxed crystal is itself among the listed phases, one built by analogy with a form of PbTi₄P₆O₂₄.", "No moments survive from a start with parallel spins.", "The band gap is direct, at a point near k = (0.08, 0.22, 0.26). The valence bands are as high at the zone-boundary point k = (0, 0.5, 1), to within 0.01 eV. Here k is in the reciprocal axes of the conventional cell."]}, "run_times": {"relaxation_and_ground_state": ["The learned potential PET-MAD, first guess at the structure, which DFT may not use (35 atoms): 16 s on 4 vCPUs (AMD EPYC).", "Our DFT code, r²SCAN single point, 2 runs (35 atoms): 4 s (25 k-points, spin-polarised) and 18 s (98 k-points) on 16 vCPUs.", "Our DFT code, r²SCAN single point (35 atoms, 16 k-points): 12 s on 4 vCPUs (Intel Xeon).", "Our DFT code, r²SCAN relaxation (35 atoms, 25 k-points, 5 steps): 13 s on 16 vCPUs (Intel Xeon).", "Our DFT code, r²SCAN single point with band energies, 3 runs (35 atoms, 25 k-points): from 18 s (bands at 36 k-points) to 23 s (bands at 30 k-points) on 16 vCPUs (Intel Xeon), summing to 64 s.", "Our DFT code, r²SCAN+SOC single point with band energies, 2 runs (35 atoms, 16 k-points): 12 s (with a search for the band edges over many further k-points) and 51 s (bands at 12 k-points) on 16 vCPUs (Intel Xeon).", "Together these used 45 vCPU-minutes."]}}